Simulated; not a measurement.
{"formula": "Ba5IrSb2", "space_group": "Pnma", "property": "electric field gradients and quadrupole couplings", "method": {"name": "r²SCAN+rVV10", "program": "our DFT code", "known_error": "In our tests on 74 crystals, 83 quadrupole couplings of various elements lay typically 10% from the measured ones, and within 25% four times in five, though small ones can be far off."}, "notes": ["The gradients are for atoms at rest. Vzz is the tensor's principal value of largest size. A coupling is the size of eQVzz/h, for the isotope's tabulated quadrupole moment Q (Stone, IAEA, INDC(NDS)-0833, 2021). A site's number counts its element's sites in the structure's order. The gradients are calculated with harder PAW data than usual, which can change the gradients at elements other than Ir by about a tenth.", "Spin–orbit coupling is left out, which can move the gradients at and beside Ir and Sb. In our tests it moved some heavy elements' by next to nothing, and Bi's in Bi₂Se₃ by over half.", "The gradient at Ir is less sure than the known error says. In our repeats of gradients over 0.3 × 10²¹ V/m² that passed our other checks, our DFT code's and VASP's sizes differed by over a quarter at 17 of 48 sites of Ni and 12 of 44 of Ir, against 4% of all others."], "caution": "Some of these results are doubtful; see the notes after them.", "structure": {"cell": {"a": 13.621, "b": 10.127, "c": 8.841}, "sites": [["Ba", "4c", 0.0024, 0.25, 0.0401], ["Ba", "4c", 0.1944, 0.25, 0.628], ["Ba", "4c", 0.2997, 0.25, 0.1448], ["Ba", "8d", 0.0726, 0.5125, 0.315], ["Ir", "4c", 0.0129, 0.25, 0.4415], ["Sb", "8d", 0.1698, 0.0049, 0.9257]], "relaxed_in": "r²SCAN+rVV10", "starting_structure": "a guess, made by putting other elements into another crystal's structure, and relaxing or resizing it with learned potentials"}, "values": {"sites": {"Ba1": {"Vzz_1e21_V_per_m2": 17.1, "asymmetry": 0.13, "isotope": "137Ba", "quadrupole_coupling_size_MHz": 97.8, "highest_NQR_line_MHz": 49.0}, "Ba2": {"Vzz_1e21_V_per_m2": 13.1, "asymmetry": 0.24, "isotope": "137Ba", "quadrupole_coupling_size_MHz": 74.5, "highest_NQR_line_MHz": 37.6}, "Ba3": {"Vzz_1e21_V_per_m2": 12.2, "asymmetry": 0.08, "isotope": "137Ba", "quadrupole_coupling_size_MHz": 69.7, "highest_NQR_line_MHz": 34.9}, "Ba4": {"Vzz_1e21_V_per_m2": 8.36, "asymmetry": 0.75, "isotope": "137Ba", "quadrupole_coupling_size_MHz": 47.7, "highest_NQR_line_MHz": 26.0}, "Sb": {"Vzz_1e21_V_per_m2": 5.64, "asymmetry": 0.32, "isotope": "121Sb", "quadrupole_coupling_size_MHz": 74.0, "highest_NQR_line_MHz": 21.8}}}, "ground_state": {"method": "r²SCAN+rVV10", "program": "our DFT code", "energy_above_hull_meV_per_atom": 0, "magnetic_order": "none"}, "notes_on_the_results": {"notes": ["Among the atoms of Ir, Vzz lies along 2 different directions.", "By Löwdin's projections, Ir's d orbitals hold 8.34 electrons, and dxy + dx²−y² − (dxz + dyz)/2 − dz² is 0.00, with z along the axis of Vzz. These counts move charge from anions to cations, so they compare only between sites with like neighbours, and to about 0.03 electron. A positive imbalance makes Vzz more positive, but uneven p orbitals, which aren't counted, often outweigh it.", "At Ba1, Ba2, Ba3, Ba4 and Sb, a coarser mesh of k-points may change the gradient by up to a quarter, or by 0.04 × 10²¹ V/m² where it is small."]}, "run_times": {"this_property": ["Our DFT code, r²SCAN+rVV10 single point with electric field gradients, 2 runs (32 atoms, 800 eV cutoff): 3.2 min (54 k-points) and 9.5 min (90 k-points) on 16 vCPUs (Intel Xeon).", "Our DFT code, r²SCAN+rVV10 single point (32 atoms, 72 k-points): 2.2 min on 16 vCPUs (Intel Xeon).", "Together these used 4.0 vCPU-hours."]}}